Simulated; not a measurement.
{"formula": "Ta4RhC2", "space_group": "Cmcm", "property": "Bader charges", "method": {"name": "r²SCAN, with Bader's analysis of the density", "program": "our DFT code", "known_error": "In our tests on over 100 crystals, our DFT code's and VASP's mean charges of an element differed by 0.01 e in the median, and by about 0.3 e at most, in perchlorates, where our DFT code's match a calculation with all the electrons."}, "notes": ["Sites are numbered by element in the order of the structure's list, and are given only where an element's atoms differ by 0.05 e or more.", "A Bader charge is not an oxidation state: in a salt it's usually smaller, and in an alloy it also counts how the atoms share the space.", "Our own script averages the atoms' charges, and gives any maximum of the density on a bond between two like atoms of a non-metal or metalloid to those atoms.", "Electrons between the atoms, as in an electride, count as an atom's unless the density has a maximum there.", "The values leave out spin–orbit coupling."], "structure": {"cell": {"a": 3.176, "b": 10.736, "c": 11.317}, "sites": [["Ta", "4a", 0, 0, 0], ["Ta", "4c", 0, 0.4176, 0.25], ["Ta", "8f", 0, 0.2646, 0.6068], ["Rh", "4c", 0, 0.1073, 0.25], ["C", "8f", 0, 0.3658, 0.0611]], "relaxed_in": "r²SCAN", "starting_structure": "a calculated one from the Alexandria database"}, "values": {"mean_charges_e": {"Ta": 1.46, "Rh": -1.71, "C": -2.06}, "charges_of_unlike_sites_e": {"Ta1": 1.64, "Ta2": 1.21, "Ta3": 1.5}, "mean_basin_volumes_Å3": {"Ta": 13.2, "Rh": 20.3, "C": 11.7}}, "ground_state": {"method": "r²SCAN", "program": "our DFT code", "energy_above_hull_meV_per_atom": 74, "magnetic_order": "none"}, "run_times": {"this_property": ["Our DFT code, r²SCAN single point with Bader charges (14 atoms, 576 k-points): 12 s on 16 vCPUs (AMD EPYC)."]}}